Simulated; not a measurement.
{"formula": "AgSbF6", "space_group": "R-3", "property": "band gap", "method": {"name": "HSE06, without phonons or spin–orbit coupling, but for the values that name the coupling", "program": "dft", "known_error": "In our tests on 80 compounds of Cu or Ag, HSE06 missed the measured gap by 0.35 eV on average, and was usually too narrow."}, "notes": ["The change that spin–orbit coupling makes to the gap is from HSE06 made self-consistent with it."], "values": {"band_gap_eV": 3.81, "gap_type": "direct", "valence_top_at": "Γ", "conduction_bottom_at": "Γ", "least_direct_gap_eV": 3.81, "band_gap_with_spin_orbit_eV": 3.71, "least_direct_gap_with_spin_orbit_eV": 3.71}, "structure": {"cell": {"a": 5.275, "c": 15.747}, "sites": [["Ag", "3a", 0, 0, 0], ["Sb", "3b", 0, 0, 0.5], ["F", "18f", -0.0118, 0.2867, 0.5701]], "relaxed_in": "r²SCAN", "starting_structure": "a calculated one from the Alexandria database"}, "ground_state": {"method": "r²SCAN", "program": "dft", "energy_above_hull_meV_per_atom": 0, "band_gap_eV": 2.33, "band_gap_with_spin_orbit_eV": 2.24, "magnetic_order": "none"}, "run_times": {"this_property": ["HSE06 single point with band energies (8 atoms, 81 k-points, bands at 3 k-points): 14 s on 16 vCPUs (Intel Xeon).", "HSE06 single point (8 atoms, 32 k-points): 7 s on 16 vCPUs (Intel Xeon).", "HSE06+SOC single point (8 atoms, 32 k-points): 26 s on 16 vCPUs (Intel Xeon).", "Together these used 13 vCPU-minutes."]}}